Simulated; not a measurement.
{"formula": "CeNF", "space_group": "P4/nmm", "property": "lattice thermal conductivity", "of": {"temperature_K": 600}, "method": {"name": "the phonons' Boltzmann equation with three-phonon, four-phonon and isotope scattering, and wave-like tunnelling between branches, on forces from r²SCAN", "program": "The DFT code, phono3py 4.13 and FourPhonon 1.3, with our own scripts for the force constants", "known_error": "In our test of r²SCAN near 300 K on 7 crystals with such strongly damped phonons, it was typically a factor of 1.4 from the measured value, and mostly too low."}, "notes": ["The crystal is taken as perfectly ordered, and any mixing of its elements on one kind of site, as in a solid solution, would usually lower the conductivity, and greatly if their masses differ widely.", "The conductivity is a mean over directions, for the perfect lattice as it is at 0 K, whether or not that survives to this temperature.", "The force constants were fitted to the forces in 108 randomly displaced supercells, with Born charges found by perturbation theory with r²SCAN.", "The strongest bonds set the cubic forces' share, which says little of a loosely held atom.", "The carriers' medians are weighted by the heat that each mode carries, and that of the free path needn't be the product of the other two. These medians follow whichever modes still carry the heat, so more scattering can raise them.", "The carriers' speed along a direction is only its part that way, and the figures that name no direction are of the mean.", "Branches are counted from the lowest at each wavevector.", "The phonons' mesh has 2,025 wavevectors, and a listed mode's share of the heat is that of all its equivalent wavevectors together. The modes nearest Γ also stand for the longer waves that the mesh misses, so their shares, and those of the lowest frequencies, depend on the mesh.", "Tunnelling between branches is in the conductivity, and is left out of the shares of the heat and of the medians.", "Wavevectors q are in the reciprocal axes of the conventional cell.", "The remaining notes are on the crystal's structure and ground state.", "The gap in r²SCAN is typically 20 to 30% too narrow, by our tests."], "caution": "Some of these results are doubtful; see the notes after them.", "structure": {"origin_choice": 2, "cell": {"a": 3.922, "c": 5.708}, "sites": [["Ce", "2c", 0.25, 0.25, 0.206], ["N", "2a", 0.75, 0.25, 0], ["F", "2b", 0.75, 0.25, 0.5]], "relaxed_in": "r²SCAN", "starting_structure": "a calculated one, made by putting other elements into a structure from the Materials Project or the Crystallography Open Database and relaxing it with the learned potential PET-OMat"}, "values": {"conductivity_W_per_m_K": 4.2, "conductivity_by_axis_W_per_m_K": {"a": 5.0, "b": 5.0, "c": 2.5}, "isotopically_pure_conductivity_W_per_m_K": 4.2, "conductivity_in_100_nm_grains_W_per_m_K": 3.7, "conductivity_by_axis_within_one_100_nm_grain_W_per_m_K": {"a": 4.5, "b": 4.5, "c": 2.1}, "frequency_below_which_heat_is_carried_in_100_nm_grains_cm-1": {"50%": 140, "90%": 430}, "percent_of_heat_by_the_lowest_three_branches_in_100_nm_grains": 49, "lattice_thermal_diffusivity_mm2_per_s": 1.6, "isochoric_heat_capacity_MJ_per_m3_K": 2.7, "heat_carriers": {"median_free_path_nm": 2.6, "median_speed_km_per_s": 3.1, "median_lifetime_ps": 1.2, "percent_of_heat_capacity_that_carries_half_the_heat": 7.5}, "heat_carriers_along_the_best_direction": {"median_speed_km_per_s": 2.6, "median_lifetime_ps": 1.0, "percent_of_heat_capacity_that_carries_half_the_heat": 5.0}, "heat_carriers_along_the_worst_direction": {"median_speed_km_per_s": 2.1, "median_lifetime_ps": 3.0, "percent_of_heat_capacity_that_carries_half_the_heat": 0.9}, "frequency_below_which_heat_is_carried_cm-1": {"50%": 115, "90%": 423}, "percent_of_heat_by_frequency_cm-1": {"0 to 50": 20, "50 to 100": 25, "100 to 150": 12, "150 to 200": 9, "200 to 250": 6, "250 to 300": 3, "300 to 350": 5, "350 to 400": 6, "400 to 450": 6, "450 to 500": 3, "over 500": 4}, "percent_of_heat_by_branch": {"1": 15, "2": 22, "3": 17, "4": 3, "5": 4, "6": 3, "7 to 18": 36}, "modes_that_carry_the_most_heat": [{"branch": 2, "at": "q = (1/15, 0, 0)", "equivalent_wavevectors": 4, "frequency_cm-1": 22, "speed_km_per_s": 3.8, "lifetime_ps": 39, "percent_of_heat": 2.4}, {"branch": 2, "at": "q = (1/15, 0, 1/9)", "equivalent_wavevectors": 8, "frequency_cm-1": 29, "speed_km_per_s": 3.4, "lifetime_ps": 21, "percent_of_heat": 1.9}, {"branch": 3, "at": "q = (1/15, 0, 0)", "equivalent_wavevectors": 4, "frequency_cm-1": 32, "speed_km_per_s": 5.6, "lifetime_ps": 14, "percent_of_heat": 1.9}, {"branch": 3, "at": "q = (1/15, 1/15, 0)", "equivalent_wavevectors": 4, "frequency_cm-1": 51, "speed_km_per_s": 6.2, "lifetime_ps": 12, "percent_of_heat": 1.7}, {"branch": 1, "at": "q = (1/15, 0, 1/9)", "equivalent_wavevectors": 8, "frequency_cm-1": 27, "speed_km_per_s": 3.4, "lifetime_ps": 18, "percent_of_heat": 1.6}, {"branch": 3, "at": "q = (1/15, 0, 1/9)", "equivalent_wavevectors": 8, "frequency_cm-1": 46, "speed_km_per_s": 5.2, "lifetime_ps": 6.4, "percent_of_heat": 1.4}, {"branch": 2, "at": "q = (1/15, 1/15, 1/9)", "equivalent_wavevectors": 8, "frequency_cm-1": 37, "speed_km_per_s": 3.6, "lifetime_ps": 15, "percent_of_heat": 1.3}, {"branch": 3, "at": "q = (0, 0, 1/9)", "equivalent_wavevectors": 2, "frequency_cm-1": 39, "speed_km_per_s": 5.9, "lifetime_ps": 12, "percent_of_heat": 1.1}], "heat_capacity_weighted_anharmonic_linewidth_percent_of_frequency": 5.1, "cubic_forces_at_classical_thermal_displacements_percent_of_harmonic": 17, "four_phonon_percent_of_heat_carrying_phonons_scattering": 12, "tunnelling_percent_of_conductivity": 8}, "ground_state": {"method": "r²SCAN", "program": "dft", "energy_above_hull_meV_per_atom": 0, "magnetic_order": "none"}, "notes_on_the_results": {"notes": ["The conductivity would be 14% higher without four-phonon scattering, and 1% lower in the relaxation-time approximation.", "Our own correction for the longest sound waves, which phono3py's mesh samples poorly, gives 6% of the conductivity.", "The grains' walls are taken to scatter every phonon. The conductivity in grains includes 0.35 W/(m K) of tunnelling, which was calculated again with the walls' scattering added to the modes' widths. The values by axis within one grain include tunnelling.", "Tunnelling isn't calculated again for the mean values without four-phonon scattering and with one isotope of each element, but is held at 0.35 W/(m K).", "By the fitted force constants, the lowest optical mode at Γ is 140 cm⁻¹, moving the atoms mostly perpendicular to c, with 100% of its kinetic energy on Ce; and the lowest mode of the waves that double the cell, at Z, is 56 cm⁻¹, moving the atoms mostly perpendicular to c, with 90% of its kinetic energy on Ce. A mode can be low because its atoms are heavy, so these shares needn't show which atom is held most loosely.", "At 600 K its phonons are strongly damped. Heat then also shifts their frequencies, which is left out, and can change the value by a third or more.", "A separate calculation of its harmonic spectrum, by frozen waves, found no imaginary mode at its own wavevectors."]}, "run_times": {"this_property": ["Drawing of randomly displaced supercells: 1 s on 4 vCPUs (AMD EPYC).", "r²SCAN single point, 110 runs: from 15 s (18 atoms, 18 k-points) to 58 s (30 atoms, 20 k-points) on 4 vCPUs (Intel Xeon), summing to 56 min.", "r²SCAN single point, 2 runs (30 atoms, 48 k-points): 15 to 18 s each on 16 vCPUs.", "r²SCAN DFPT permittivity and Born charges with their ground state (6 atoms, 256 k-points, 256-point k-mesh for the field's response in a reduced basis, 1,152-point k-mesh for the sum of the electric susceptibility): 4.0 min on 4 vCPUs (Intel Xeon).", "phono3py and FourPhonon, phonon Boltzmann transport with three-phonon scattering and randomly sampled four-phonon processes, after a fit of force constants to given forces (6 atoms, 2,025 three-phonon q-points): 3.7 min on 16 vCPUs (AMD EPYC).", "Together these used 5.1 vCPU-hours."]}}